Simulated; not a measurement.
{"formula": "ScFe2", "space_group": "P6_3/mmc", "property": "phonon spectrum", "method": {"name": "harmonic phonons by finite displacements in r²SCAN", "program": "The DFT code for the forces and phonopy 4.13 for the interpolation, with our own scripts for the force constants and sums", "known_error": "In our tests on crystals that r²SCAN makes magnetic metals, the highest optical frequency at Γ, without any longitudinal shift, was typically 4% from the measured one and at worst 19% (12 crystals), but it gave a stable ferromagnet (hcp Co) a large imaginary mode in two programs."}, "notes": ["The force constants are from frozen waves at 4 distinct wavevectors, on a superlattice that is at least 9 Å across. One 10.5 Å across wasn't run, since it might have passed our limits on one calculation's memory, time or number of runs. The softest waves were calculated again with more k-points.", "The electrons are smeared by 0.15 eV, which weakens any anomaly that comes from the Fermi surface.", "On a superlattice under 10 Å across the displacements may be off by 5% or more, since it has few of the long waves on which they rest.", "The sums over the modes are given whether or not the crystal survives to each temperature, and leave out anharmonicity, thermal expansion, the electrons' part and the spins' part.", "The forces are those of its calculated ferrimagnetic order at 0 K.", "The k-points can move a metal's low modes far: in our tests a denser mesh raised one by half in one metal, and made a large imaginary one real in another.", "An instability that the Fermi surface causes between the calculated wavevectors could be missed, as could a weak one to a uniform strain.", "The Debye temperature is that of a Debye spectrum with the same mean frequency, and can lie far from the usual one, which rests on the sound waves.", "The dispersion's lines are in the reciprocal axes of the conventional cell, and run from Γ up to the wave that doubles the primitive cell. A point with * is interpolated, which is least sure for the lowest branches, and can make a real mode imaginary. On a superlattice under 10 Å across, a low mode with * can be off by half or more, as one was in our test of HfVGe.", "The remaining notes are on the crystal's structure and ground state.", "r²SCAN puts the magnetic metals Cr, Fe and Co too low in energy beside many of their compounds, so one that has been made can seem unstable, most of all where that element is among its competing phases.", "r²SCAN can give a metal moments that are too large, or that the real one lacks, and can choose the wrong order."], "values": {"has_imaginary_modes": false, "highest_frequency_cm-1": 309, "optical_frequencies_at_gamma_cm-1": [62, 62, 64, 64, 116, 119, 123, 123, 135, 135, 178, 178, 179, 179, 187, 193, 193, 194, 196, 197, 197, 197, 198, 199, 200, 200, 201, 203, 203, 203, 204, 204, 205, 205, 205, 206, 206, 213, 213, 222, 222, 225, 225, 226, 232, 234, 236, 236, 243, 243, 244, 249, 249, 255, 255, 255, 256, 257, 257, 257, 261, 261, 261, 261, 261, 289, 296, 304, 309], "frequencies_at_zone_boundary_cm-1": {"A": [31, 31, 31, 31, 61, 61, 96, 96, 96, 96, 157, 157, 157, 157, 165, 165, 191, 191, 191, 191, 195, 195, 195, 195, 198, 198, 198, 198, 201, 201, 201, 201, 202, 202, 202, 202, 207, 207, 207, 207, 216, 216, 216, 216, 231, 231, 231, 231, 232, 232, 244, 244, 247, 247, 247, 247, 249, 249, 256, 256, 256, 256, 261, 261, 261, 261, 261, 261, 292, 292, 307, 307], "M": [114, 124, 126, 128, 137, 139, 140, 142, 142, 144, 146, 147, 162, 170, 173, 178, 181, 181, 182, 182, 185, 186, 190, 191, 191, 195, 197, 197, 198, 198, 200, 200, 201, 202, 203, 206, 206, 208, 209, 210, 211, 214, 214, 215, 217, 219, 221, 225, 226, 227, 228, 228, 229, 232, 239, 241, 243, 247, 251, 256, 258, 260, 261, 261, 262, 263, 263, 266, 268, 278, 284, 291], "L": [121, 121, 127, 127, 134, 134, 134, 134, 152, 152, 156, 156, 161, 161, 168, 168, 181, 181, 187, 187, 188, 188, 191, 191, 193, 193, 198, 198, 198, 198, 200, 200, 201, 201, 205, 205, 206, 206, 208, 208, 213, 213, 214, 214, 219, 219, 223, 223, 227, 227, 230, 230, 231, 231, 239, 239, 242, 242, 256, 256, 260, 260, 261, 261, 262, 262, 263, 263, 273, 273, 288, 288]}, "dispersion_cm-1": {"(ζ, 0, 0)": {"ζ = 0": [0, 0, 0, 62, 62, 64, 64, 116, 119, 123, 123, 135, 135, 178, 178, 179, 179, 187, 193, 193, 194, 196, 197, 197, 197, 198, 199, 200, 200, 201, 203, 203, 203, 204, 204, 205, 205, 205, 206, 206, 213, 213, 222, 222, 225, 225, 226, 232, 234, 236, 236, 243, 243, 244, 249, 249, 255, 255, 255, 256, 257, 257, 257, 261, 261, 261, 261, 261, 289, 296, 304, 309], "ζ = 1/4*": [59, 65, 91, 91, 97, 98, 113, 137, 145, 146, 148, 151, 152, 173, 176, 179, 182, 183, 184, 186, 189, 190, 190, 191, 192, 194, 195, 195, 198, 199, 199, 201, 203, 204, 204, 205, 206, 206, 209, 209, 209, 212, 214, 215, 217, 218, 221, 229, 232, 233, 235, 237, 239, 242, 247, 249, 251, 252, 254, 255, 257, 259, 260, 260, 261, 261, 261, 265, 279, 287, 296, 302], "ζ = 1/2": [114, 124, 126, 128, 137, 139, 140, 142, 142, 144, 146, 147, 162, 170, 173, 178, 181, 181, 182, 182, 185, 186, 190, 191, 191, 195, 197, 197, 198, 198, 200, 200, 201, 202, 203, 206, 206, 208, 209, 210, 211, 214, 214, 215, 217, 219, 221, 225, 226, 227, 228, 228, 229, 232, 239, 241, 243, 247, 251, 256, 258, 260, 261, 261, 262, 263, 263, 266, 268, 278, 284, 291]}, "(ζ, ζ, 0)": {"ζ = 0": [0, 0, 0, 62, 62, 64, 64, 116, 119, 123, 123, 135, 135, 178, 178, 179, 179, 187, 193, 193, 194, 196, 197, 197, 197, 198, 199, 200, 200, 201, 203, 203, 203, 204, 204, 205, 205, 205, 206, 206, 213, 213, 222, 222, 225, 225, 226, 232, 234, 236, 236, 243, 243, 244, 249, 249, 255, 255, 255, 256, 257, 257, 257, 261, 261, 261, 261, 261, 289, 296, 304, 309], "ζ = 1/3*": [129, 129, 139, 142, 142, 147, 155, 155, 156, 156, 158, 160, 160, 161, 161, 164, 164, 165, 180, 180, 181, 181, 186, 186, 191, 191, 191, 191, 192, 200, 201, 203, 203, 203, 206, 207, 207, 207, 209, 209, 213, 213, 213, 219, 219, 221, 222, 223, 223, 225, 232, 238, 238, 241, 242, 242, 248, 249, 250, 250, 255, 255, 258, 258, 258, 260, 261, 261, 275, 275, 282, 282], "ζ = 1/2": [114, 124, 126, 128, 137, 139, 140, 142, 142, 144, 146, 147, 162, 170, 173, 178, 181, 181, 182, 182, 185, 186, 190, 191, 191, 195, 197, 197, 198, 198, 200, 200, 201, 202, 203, 206, 206, 208, 209, 210, 211, 214, 214, 215, 217, 219, 221, 225, 226, 227, 228, 228, 229, 232, 239, 241, 243, 247, 251, 256, 258, 260, 261, 261, 262, 263, 263, 266, 268, 278, 284, 291]}, "(0, 0, ζ)": {"ζ = 0": [0, 0, 0, 62, 62, 64, 64, 116, 119, 123, 123, 135, 135, 178, 178, 179, 179, 187, 193, 193, 194, 196, 197, 197, 197, 198, 199, 200, 200, 201, 203, 203, 203, 204, 204, 205, 205, 205, 206, 206, 213, 213, 222, 222, 225, 225, 226, 232, 234, 236, 236, 243, 243, 244, 249, 249, 255, 255, 255, 256, 257, 257, 257, 261, 261, 261, 261, 261, 289, 296, 304, 309], "ζ = 1/4*": [15, 15, 31, 47, 47, 80, 80, 90, 112, 112, 143, 145, 145, 169, 169, 182, 186, 186, 193, 193, 194, 194, 196, 196, 197, 197, 199, 199, 200, 201, 202, 202, 202, 202, 203, 204, 207, 207, 207, 207, 213, 213, 219, 219, 227, 227, 229, 233, 234, 234, 236, 244, 244, 245, 249, 249, 252, 253, 255, 255, 257, 257, 259, 261, 261, 261, 261, 261, 290, 294, 305, 309], "ζ = 1/2": [31, 31, 31, 31, 61, 61, 96, 96, 96, 96, 157, 157, 157, 157, 165, 165, 191, 191, 191, 191, 195, 195, 195, 195, 198, 198, 198, 198, 201, 201, 201, 201, 202, 202, 202, 202, 207, 207, 207, 207, 216, 216, 216, 216, 231, 231, 231, 231, 232, 232, 244, 244, 247, 247, 247, 247, 249, 249, 256, 256, 256, 256, 261, 261, 261, 261, 261, 261, 292, 292, 307, 307]}}, "density_of_states": {"bin_width_cm-1": 20, "percent_of_modes": [0, 0, 1, 1, 2, 3, 4, 6, 9, 18, 21, 11, 14, 8, 3, 1]}, "mean_frequency_cm-1": 204, "mean_frequency_by_element_cm-1": {"Sc": 211, "Fe": 201}, "debye_temperature_of_the_mean_frequency_K": 392, "widest_gap_cm-1": 0, "zero_point_energy_meV_per_atom": 38.0, "vibrational_free_energy_meV_per_atom": {"50 K": 38, "100 K": 36, "200 K": 23, "298 K": -1, "600 K": -114, "1000 K": -325}, "vibrational_entropy_J_per_K_mol_atoms": {"50 K": 1.1, "100 K": 6.5, "200 K": 18.4, "298 K": 27.2, "600 K": 43.9, "1000 K": 56.5}, "isochoric_heat_capacity_J_per_K_mol_atoms": {"50 K": 3.4, "100 K": 12.8, "200 K": 20.8, "298 K": 22.9, "600 K": 24.4, "1000 K": 24.8}, "isochoric_specific_heat_at_298_K_J_per_g_K": 0.439, "mean_on_site_force_constant_N_per_m": {"Sc": 123, "Fe": 141}, "rms_displacement_along_one_axis_at_298_K_Å": {"Sc": 0.073, "Fe": 0.07}, "rms_displacement_along_one_axis_at_0_K_Å": {"Sc": 0.044, "Fe": 0.041}, "rms_displacement_by_axis_at_298_K_Å": {"Sc": {"c": 0.073, "perpendicular to c": 0.073}, "Fe": {"c": 0.07, "perpendicular to c": 0.069}}}, "structure": {"cell": {"a": 4.981, "c": 16.254}, "sites": [["Sc", "4e", 0, 0, 0.0935], ["Sc", "4f", "1/3", "2/3", 0.1563], ["Fe", "4f", "1/3", "2/3", 0.6243], ["Fe", "6g", 0.5, 0, 0], ["Fe", "6h", 0.8335, 0.667, 0.25]], "relaxed_in": "r²SCAN", "starting_structure": "a calculated one from the Materials Project"}, "ground_state": {"method": "r²SCAN", "program": "dft", "energy_above_hull_meV_per_atom": 8, "magnetic_order": "ferrimagnetic"}, "notes_on_the_results": {"notes": ["The zone's boundary is listed only where a wave doubles the cell. The softest mode there has 71% of its kinetic energy on Fe and 29% on Sc, and moves the atoms mostly perpendicular to c.", "The spectrum has no gap wider than 6 cm⁻¹.", "The remaining notes are on the crystal's structure and ground state.", "The crystal lies 8 meV per atom above another structure of this formula, a measured one (COD 1523284) in space group Fd-3m."]}, "run_times": {"this_property": ["r²SCAN single point, 31 runs (spin-polarised): from 71 s (24 atoms, 576 k-points) to 30 min (48 atoms, 200 k-points) on 16 vCPUs, summing to 7.0 h.", "r²SCAN single point, 16 runs (48 atoms, spin-polarised): from 6.5 min to 26 min (both of those: 200 k-points) on 32 vCPUs, summing to 4.2 h.", "phonopy, phonon spectrum and thermal properties from given force constants (24 atoms): 2 s on 4 vCPUs (Intel Xeon).", "phonopy, phonon density of states from given force constants (24 atoms): 2 s on 4 vCPUs (Intel Xeon).", "phonopy, phonon dispersion from given force constants (24 atoms): 2 s on 4 vCPUs (Intel Xeon).", "Together these used 248 vCPU-hours."]}}